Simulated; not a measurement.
{"formula": "Y2ScMg6", "space_group": "P6/mmm", "property": "orbital make-up of the electronic states", "method": {"name": "r²SCAN, with Löwdin's projections of the states", "program": "our DFT code", "known_error": "In our tests on 61 crystals, our DFT code and VASP agreed within 0.05 eV on a centre and 1 point on a share nine times in ten, but another choice of orbitals often changes a share by 10 to 60% of itself, and typically moves a centre by 0.1 eV, or by 0.3 for an early metal's d and 0.7 for a metal's p."}, "notes": ["Our DFT code projects the states on free atoms' orbitals, made orthogonal by Löwdin's method, and our own script averages over energy, so counts and shares are approximate.", "A shell's centre is the mean energy of the middle 80% of its filled states, over all its element's atoms, and its marks are the means around their 10% and 90% points. Its count includes its share of the bonds, so a formally empty shell has one too.", "Energies are from the Fermi level, and states are counted down to −17 eV. A shell may have gaps between its marks, so its centre is a mean and needn't be a level. Weight in a distant band can pull a mark far out, and the centre too.", "Densities of states are of both spins, and are converged to about 5%, except beside narrow peaks and in dips. Those at the Fermi level are averaged over about 0.1 eV, so beside a steep edge they take in its tail.", "The d shells of Y and Sc are wide enough to take in part of the neighbours' states, so their weight in the filled states and at the Fermi level can be too high."], "caution": "Some of these results are doubtful; see the notes after them.", "values": {"filled_shells": {"Y 4d": {"electrons_per_atom": 2.7, "centre_eV": -1.19, "lower_mark_eV": -3.0, "upper_mark_eV": -0.2}, "Sc 3d": {"electrons_per_atom": 2.0, "centre_eV": -0.89, "lower_mark_eV": -2.7, "upper_mark_eV": -0.1}}, "states_at_the_fermi_level_per_eV_per_atom": 0.83, "mean_states_per_eV_per_atom_in_ranges_from_the_fermi_level": {"−1.5 to 0 eV": 0.7, "−0.3 to 0 eV": 0.84, "0 to 0.3 eV": 0.84, "0 to 1.5 eV": 0.82}, "shares_at_the_fermi_level_percent": {"Y 4d": 34, "Sc 3d": 25, "the rest": 40}, "states_at_the_fermi_level_per_eV_per_atom_of_its_element": {"Y 4d": 1.29, "Sc 3d": 1.89}}, "structure": {"cell": {"a": 8.949, "c": 3.283}, "sites": [["Y", "2c", "1/3", "2/3", 0], ["Sc", "1a", 0, 0, 0], ["Mg", "6k", 0.3279, 0, 0.5]], "relaxed_in": "r²SCAN", "starting_structure": "a calculated one from the Alexandria database"}, "ground_state": {"method": "r²SCAN", "program": "our DFT code", "energy_above_hull_meV_per_atom": 42, "magnetic_order": "ferromagnetic", "kind_of_order_is_decided_in_this_method": false}, "notes_on_the_results": {"notes": ["Within 1.5 eV of the Fermi level the density of states, per eV and atom and averaged over about 0.1 eV, is highest (1.33) at +1.40 eV. Within 1.5 eV of the Fermi level it is lowest (0.43) at +0.90 eV.", "The rest of the states lies in shells that aren't named, such as most elements' outer s, or in no orbital, as between the atoms. At the Fermi level it is so large that the named shells are a poor description. Most metals' empty p shells aren't projected on, so their neighbours' counts and shares take in part of that weight.", "The remaining notes are on the crystal's structure and ground state.", "DFT often gives a metal weak moments that the real one lacks, so this one's may not be real."]}, "run_times": {"this_property": ["Our DFT code, r²SCAN single point with density of states (9 atoms, 275 k-points, 1,620-point k-mesh for the density of states, spin-polarised): 36 s on 16 vCPUs (AMD EPYC)."]}}